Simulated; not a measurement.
{"formula": "Ag2RuF6", "space_group": "P4_2/mnm", "property": "band gap", "method": {"name": "HSE06, without phonons or spin–orbit coupling", "program": "dft", "known_error": "In our one test on a magnet of a 4d or 5d metal HSE06's gap was about 2 eV wider than the measured one, and in 44 magnetic insulators of 3d metals it missed by 0.7 eV on average."}, "notes": ["The least direct gap is taken within one spin.", "HSE06's band edges were sought on its k-mesh, at points where the ground state's bands lie at or near their edges, and where its own levels pointed to a narrower gap. So a place that symmetry doesn't fix is usually taken from those bands, and is only rough.", "Coordinates of k are in the reciprocal axes of the conventional cell.", "The remaining notes are on the crystal's structure and ground state.", "r²SCAN can choose the wrong magnetic order, or give one to a crystal that really has none."], "caution": "The crystal's structure or ground state is in some doubt; see the notes after the results.", "structure": {"cell": {"a": 5.153, "c": 10.57}, "sites": [["Ag", "4e", 0, 0, 0.3356], ["Ru", "2a", 0, 0, 0], ["F", "4f", 0.2596, 0.2596, 0], ["F", "8j", 0.3202, 0.3202, 0.3627]], "relaxed_in": "r²SCAN", "starting_structure": "a calculated one from the Open Quantum Materials Database"}, "values": {"band_gap_eV": 2.22, "gap_type": "indirect", "valence_top_at": "Γ", "conduction_bottom_at": "near k = (0.33, 0.33, 0.11)", "least_direct_gap_eV": 2.28, "least_direct_gap_at": "near k = (0.24, 0.24, 0)"}, "ground_state": {"method": "r²SCAN", "program": "dft", "energy_above_hull_meV_per_atom": 0, "band_gap_eV": 0.54, "magnetic_order": "ferromagnetic", "kind_of_order_is_decided_in_this_method": false}, "notes_on_the_results": {"notes": ["Both edges belong to the minority spin.", "The remaining notes are on the crystal's structure and ground state.", "The magnetic order is undecided, since the lowest states are too close to rank with confidence.", "The gap depends on the order: in r²SCAN and on the same k-points, another state, with opposed spins and no net moment, has a gap that is 0.09 eV wider.", "The ground state leaves out spin–orbit coupling, which is strong on Ru, and can change or remove the moments, and with them the order and any gap."]}, "run_times": {"this_property": ["HSE06 single point with band energies (18 atoms, 32 k-points, bands at 2 k-points, spin-polarised): 73 s on 16 vCPUs (AMD EPYC)."]}}